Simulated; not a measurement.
{"film": "amorphous In–Ga–Sn oxide (In:Ga:Sn = 4:1:1)", "defect": "one added H", "method": "Plane-wave PAW DFT in our DFT code, at the one k-point (¼, ¼, ¼) and at the film's own fixed lattice. r²SCAN found the structures, with the middle of a smooth cutoff at 330 eV in the searches and then at 540 eV. HSE06, DD-PBE0 and HISS are single points at those structures, at 510 eV. DD-PBE0 has 1/ε∞ = 0.254 of exact exchange, by the film's calculated ε∞, and HISS is a double range-separated hybrid. An even number of electrons was relaxed without spin, and then tested for a lower magnetic state in r²SCAN, but in the hybrids only at saddles with a narrow gap. \"HSE06, relaxed\" is no single point, but has each structure converged again in HSE06. At each charge DFT relaxed starting structures about the site, and for a full shell that stayed there a learned potential proposed more. The lowest form at the site was taken, which needn't be the lowest in the cell. Where hops were searched, it then settled, step by step, into any lower minimum that it reaches with its electrons kept, either over less than 0.2 eV or, if that minimum is no hop away, by a way no higher than its lowest hop. Values are for the settled form unless they say otherwise. H was searched throughout one sphere, of radius 3.5 Å about an O, so its forms lie at different places. At +1 it's a hydroxyl. At −1 it was searched as H⁻ on metal, and separately as a hydroxyl beside two electrons that metals trap within 4.2 Å of the H, and a level takes the lower of those in each method unless it says otherwise. That second search mostly began by drawing two metals together as the O between them made way, or by making room for a lone pair on any Sn, Sb or Ge. It had no learned potential, hops or settling, so how fast its form arises is unknown, and charge 0 wasn't started from it. A formation energy has the Fermi level at the conduction edge, counts O from ½O₂ and H from ½H₂ at rest, and has Kumagai and Oba's correction for a charge's images. A level (q/q′) is the Fermi level at which those charges tie. Levels are counted from the same method's conduction edge in the perfect cell, with its atoms at rest, so a negative one is in the gap and a positive one in the band. A hop moves an O or H by over 1.5 Å to another site, or changes what an H is bonded to. It keeps any trapped electrons at every minimum and saddle on its way, and in r²SCAN has a barrier back of at least 0.15 eV. Its barrier is r²SCAN's highest saddle over the start, with no zero-point energy or correction for images. Where it has several, those within 0.1 eV of that one were tested too, and some lower ones, as where its prefactor is large. Its rate adds the waiting time over any of them that lengthens the wait by a quarter or more in some method. An untested one may still be the slowest. A rate is along that one way, and counts no time in any minimum but the start. A hop's end may fall further. A single hop may be undone, so these aren't the activation energies of diffusion. Rates are from harmonic transition-state theory with quantum modes and no thermal expansion, times Skodje and Truhlar's tunnelling factor for a parabolic barrier. A prefactor is one saddle's rate divided by exp(−barrier/kT), so it includes the zero-point energy, which the barrier leaves out. Every method's rate has r²SCAN's prefactor, in which any other mode within 15 cm⁻¹ of zero counts as 15. A site that has no such form, as one that traps nothing, has no value. A hop is a site's lowest of its sort in r²SCAN, even where the defect would sooner ionise. A site has no value where none of that sort was converged, and may have none where its search suggests a lower one, so those that have one needn't be typical. Nor has it one in a method in which the hop is shallow, with a filled level at its start or a counted saddle over the conduction edge or within 0.3 eV of it. Two sites of a cell that give the same values, as where they lead to one form, count once. Each quantity is over the sites that have it in all the methods shown, and a method that lacks over a fifth of its sites isn't shown. Sites are grouped by the metals about the vacant site, the hydroxyl's O or the hydride, and for a level about the O that was taken out.", "film's_making": "The film is modelled by 6 cubic and periodic cells of 155 atoms, with no surface and no hydrogen of their own. They're fully oxidised (In at +3, Ga at +3, Sn at +4), so no cation dopes them, and they have no carriers. A learned potential cooled each from a melt, at 30 K/ps from 1,900 to 700 K, at no pressure. Its cations began mixed at random, and cells so small can't show whether they would separate. r²SCAN relaxed the cells to zero pressure, though a cube keeps a shear stress, mostly of 1 to 2 GPa, and aged them: it put a vacancy (neutral, and +2) or a proton at each O, or a hydride beside each metal atom, relaxed, undid that and relaxed again, and kept forms that were over 0.04 eV lower with no O–O or metal–metal bond. A wider search can still find lower ones. A sputtered or ALD film isn't made so, and its structure may differ.", "known_errors": {"levels": "A random sample of defects was repeated, across some tens of amorphous oxides of In or Sn with various other cations. At the same structures, 34 r²SCAN levels differed in VASP by 0.03 eV, and 70 formation energies by 0.05 (root mean squares; 2 and 4% of the gap). From each method's conduction edge, 136 levels lay on average 0.53 eV higher in r²SCAN than in the RPA with G₀W₀'s edge, and 0.38 higher in HSE06 (20 and 14% of G₀W₀'s gap). DD-PBE0's and HISS's differed from the RPA's by 2 and 4% of it (root mean squares), though their gaps are 19 and 23% wider. None of those was a one-electron level, or that of a hydroxyl's own search. At 16 sites in ten oxides with other cations than In, Ga and Zn, about 50% more starts were added to r²SCAN's search for a hydroxyl at −1. Fourteen kept their energy within 0.05 eV. One came out 0.09 eV higher, and one 0.74 lower, which lowers its level by about a third of r²SCAN's gap. The following tests are of the same methods in amorphous In–Ga–Zn oxides. At 34 sites r²SCAN's search was repeated with twice the effort and another seed. Of their 60 forms, 49 kept their energy within 0.05 eV. Seven came out lower, by up to 0.4 eV (about 30% of r²SCAN's gap), and four higher, by up to 0.75. Forms in five compositions were relaxed again in cells eight times as large, in r²SCAN at the lower cutoff and with no new search. Some bare vacancies then gave their electrons to the band, and fell by 0.4 to 1.5 eV (30% of r²SCAN's gap or more), so the small cell can hold forms that a film wouldn't. They were all three neutral ones whose filled level lay within 0.3 eV of the conduction edge, three of 13 from there to 0.7, and seven of nine at +1 within 0.6, but none of 13 deeper forms. With electrons kept at the defect, 39 levels moved by 0.05 eV (root mean square; 4% of that gap), and 81 formation energies by 0.06, but 20 others, in which more than five atoms move over 0.5 Å, by 0.18 (15%). Those tests were made before the hydroxyl was searched at −1. With about twice the starts its energy stayed within 0.05 eV at 17 of 24 sites, fell at six, by up to 0.3 eV (about 25% of r²SCAN's gap), and rose at one, by 0.4. A site then also starts from the whole cell's other minima, which lowered about one in eight, by a median of 0.3 eV and up to 1.2. Others may be missed by as much. In cells eight times as large, 20 forms with two electrons trapped beside one H were relaxed again too. Five of the nine whose filled level lay over r²SCAN's conduction edge or within 0.3 eV of it gave them to the band, but none of 11 deeper ones. With their electrons kept, their levels moved by 0.05 eV (root mean square; 3% of r²SCAN's gap). With the hydroxyl, 13 r²SCAN levels differed in VASP by 0.02 eV (2% of the gap), and 11 lay on average 0.57 eV over the RPA's, HSE06's 0.36 over, DD-PBE0's 0.04 under and HISS's 0.06 over (19, 12, 1 and 2% of G₀W₀'s gap). The correction for images puts its whole charge at the H, which by a model of two point charges lowers its level by about 0.02 eV.", "hops": "A random sample of defects was repeated, across some tens of amorphous oxides of In or Sn with various other cations. At the same structures, 55 r²SCAN barriers differed in VASP by 0.04 eV (root mean square; 5% of their mean). Against the RPA at the same structures, 227 barriers differed by 14% of their mean in r²SCAN, 8% in HSE06, 7% in DD-PBE0 and 18% in HISS (root mean squares). On average r²SCAN's were 7% lower, and HISS's 7% higher. The following tests are of the same methods in amorphous In–Ga–Zn oxides, and not in this film. At 34 sites r²SCAN's search was repeated with twice the effort and another seed. Of their 50 lowest barriers, 37 stayed within 0.05 eV. The rest moved by a median of 24%, and three several-fold, mostly as the defect began in another form. At the full cutoff and with opposite finite differences, 12 hops' r²SCAN prefactors moved by 0.08 of a decade (root mean square; 20%), but the harmonic approximation itself wasn't tested. Converged again in cells eight times as large, in r²SCAN at the lower cutoff, 61 barriers moved by 0.10 eV (root mean square; 12% of their mean), and most where the defect rearranges the film widely. Nine more had saddles whose filled level lay over r²SCAN's conduction edge or within 0.3 eV of it, and at least four of those ionised. Even with their electrons kept at the defect, the nine fell by 25% on average (17% in HSE06 at those structures), and two by over 75%. "}, "lab_check": {"levels": "Nothing that this method gives for defects in this film has been checked against measurements. Against six measured amorphous oxides with Sn or Mg, HSE06's gaps were on average 31% too narrow, and HISS's and DD-PBE0's 12 and 15% off (root mean squares). What follows is of the same method in oxides of In, Ga and Zn alone. We found no measured thermodynamic level or formation energy of this defect in an amorphous film, so those and their trends with composition are unchecked. r²SCAN and HSE06 make H a shallow donor in crystalline ZnO, In₂O₃ and β-Ga₂O₃, as H or muonium is observed to be, while DD-PBE0 and HISS put its (+1/−1) level 0.3 eV under β-Ga₂O₃'s conduction edge. In dense amorphous InGaZnO₄ each method makes the lowest H⁺ stabler than the lowest H⁻ up to the conduction edge, in all eight cells, and in HSE06 no neutral atom was stable at any of 58 sites, as measured carriers and muons imply. A hydroxyl beside two trapped electrons, which was searched after that check, is stabler than the cell's lowest H⁺ at the edge in one of them in DD-PBE0 and HISS, and in none in r²SCAN or HSE06. With no bar set, H⁻'s filled level there (at the 50 or so sites where it stood out from the valence band) was on average 27% shallower in HSE06 than a measured state that grows with H but may be OH's, and 3 to 6% deeper in HISS and DD-PBE0. Five of hydrogen's harmonic wavenumbers in crystalline ZnO and In₂O₃ were 5.3% from measured ones in r²SCAN (root mean square, with the stretches' anharmonicity taken out), which just misses our bar of 5%. HSE06's gap of amorphous InGaZnO₄ is 21% under measured ones, and DD-PBE0's and HISS's are 8 to 9% over.", "hops": "Nothing that this method gives for defects in this film has been checked against measurements. Against six measured amorphous oxides with Sn or Mg, HSE06's gaps were on average 31% too narrow, and HISS's and DD-PBE0's 12 and 15% off (root mean squares). What follows is of the same method in oxides of In, Ga and Zn alone. We found no measurement of single hops in a film, or of H⁻'s, so only H⁺'s long-range diffusion was tested. For H⁺ in crystalline In₂O₃, HSE06's diffusivity at 450 °C was 6 times the measured one, within our bar of 30 times, but its activation energy was 44% (0.21 eV) too high, which misses our bar of 25%. In amorphous InGaZnO₄, HSE06's diffusivity (a geometric mean of eight cells) was off from four measured ones by a factor of 12 (from the logarithms' root mean square), within the bar of 30, being about 12 times too low at 100 °C and 19 times too high at 400. Its activation energy was 54% (0.44 eV) over the slope through those four, which misses the bar of 25%, and the other methods' were 46 to 68% over. The search was widened after the first comparison, in which HSE06 had a factor of 14 and 61%. The four are from one study, by way of a later paper's figure, of films rich in H whose ratio we took to be 1:1:1, and don't lie on one line: deuterium's slope up to 200 °C is 0.89 eV, and H's from 300 °C is 1.29. In crystalline ZnO, where we set no bar as measured slopes disagree, HSE06's diffusivity at 300 °C was about 85 times two measured ones, which traps may lower. Models of films' anneals and transistors' drift that were built on like calculations have missed their tests against measurements."}, "density_g/cm³": 6.61, "sites": "18 in 6 cells, each chosen at random, apart from its cell's others", "mean_gap_eV": {"r²SCAN": 1.18, "HSE06": 2.17, "DD-PBE0": 2.9, "HISS": 3.13, "HSE06, relaxed": 2.25}, "sites_that_trap_no_further_electrons_in_r²SCAN,_which_alone_searched_them": 0, "other_sites_by_their_stable_charge_at_the_conduction_edge,_before_any_hop": {"r²SCAN": {"+1": 18}, "HSE06": {"+1": 18}, "DD-PBE0": {"+1": 18}, "HISS": {"+1": 18}, "HSE06, relaxed": {"+1": 14}}, "sites_whose_lowest_way_out_found_in_r²SCAN_is_to_ionise,_by_charge": {"−1": 13}, "the level (+1/−1) from the conduction edge, in eV": {"sites": 18, "mean": {"r²SCAN": 1.18, "HSE06": 1.05, "DD-PBE0": 0.74, "HISS": 0.76}, "standard_deviation": {"r²SCAN": 0.25, "HSE06": 0.26, "DD-PBE0": 0.26, "HISS": 0.27}, "least": {"r²SCAN": 0.6, "HSE06": 0.41, "DD-PBE0": 0.09, "HISS": 0.06}, "most": {"r²SCAN": 1.69, "HSE06": 1.53, "DD-PBE0": 1.22, "HISS": 1.18}, "note": "At 12 of those 18 sites it rests on a form that is shallow in r²SCAN, with a filled level over the conduction edge or within 0.3 eV of it, and half or more of such forms ionised in a larger cell of an In–Ga–Zn oxide."}, "the level (+1/−1) from the conduction edge once each charge has made the most downhill of its lowest few hops, if any, in eV": {"sites": 18, "mean": {"r²SCAN": 1.18, "HSE06": 1.03, "DD-PBE0": 0.72, "HISS": 0.73}, "standard_deviation": {"r²SCAN": 0.24, "HSE06": 0.24, "DD-PBE0": 0.24, "HISS": 0.25}, "least": {"r²SCAN": 0.6, "HSE06": 0.41, "DD-PBE0": 0.09, "HISS": 0.06}, "most": {"r²SCAN": 1.69, "HSE06": 1.53, "DD-PBE0": 1.22, "HISS": 1.17}, "note": "At 12 of those 18 sites it rests on a form that is shallow in r²SCAN, with a filled level over the conduction edge or within 0.3 eV of it, and half or more of such forms ionised in a larger cell of an In–Ga–Zn oxide."}, "the formation energy at charge +1, in eV": {"sites": 17, "mean": {"r²SCAN": -1.4, "HSE06": -1.29, "DD-PBE0": -0.98, "HISS": -0.96, "HSE06, relaxed": -1.24}, "standard_deviation": {"r²SCAN": 0.16, "HSE06": 0.21, "DD-PBE0": 0.21, "HISS": 0.28, "HSE06, relaxed": 0.2}, "least": {"r²SCAN": -1.65, "HSE06": -1.63, "DD-PBE0": -1.32, "HISS": -1.42, "HSE06, relaxed": -1.6}, "most": {"r²SCAN": -0.97, "HSE06": -0.79, "DD-PBE0": -0.47, "HISS": -0.34, "HSE06, relaxed": -0.75}, "HSE06's_mean_by_the_metals": {"In2Ga": "-1.30 at 3 sites", "In3": "-1.26 at 6 sites", "InSn": "-1.45 at 3 sites"}}, "the formation energy at charge −1, in eV": {"sites": 15, "mean": {"r²SCAN": 0.9, "HSE06": 0.74, "DD-PBE0": 0.43, "HISS": 0.5, "HSE06, relaxed": 0.68}, "standard_deviation": {"r²SCAN": 0.47, "HSE06": 0.53, "DD-PBE0": 0.53, "HISS": 0.6, "HSE06, relaxed": 0.53}, "least": {"r²SCAN": -0.1, "HSE06": -0.43, "DD-PBE0": -0.75, "HISS": -0.87, "HSE06, relaxed": -0.47}, "most": {"r²SCAN": 2.03, "HSE06": 2.0, "DD-PBE0": 1.69, "HISS": 1.75, "HSE06, relaxed": 1.96}, "note": "At 9 of those 15 sites it rests on a form that is shallow in r²SCAN, with a filled level over the conduction edge or within 0.3 eV of it, and half or more of such forms ionised in a larger cell of an In–Ga–Zn oxide."}, "the highest filled Kohn–Sham level with over 8% on H, where that is near or over the valence edge, at charge −1, from the conduction edge, in eV": {"sites": 15, "mean": {"r²SCAN": -0.81, "HSE06": -1.61, "DD-PBE0": -2.33, "HISS": -2.42, "HSE06, relaxed": -1.71}, "standard_deviation": {"r²SCAN": 0.17, "HSE06": 0.2, "DD-PBE0": 0.2, "HISS": 0.22, "HSE06, relaxed": 0.17}, "least": {"r²SCAN": -1.12, "HSE06": -1.93, "DD-PBE0": -2.66, "HISS": -2.78, "HSE06, relaxed": -2.01}, "most": {"r²SCAN": -0.53, "HSE06": -1.26, "DD-PBE0": -1.97, "HISS": -2.02, "HSE06, relaxed": -1.44}, "note": "It leaves out any site whose level is buried in the valence band in one of these methods, and so may be too shallow."}, "the trapped electrons' Kohn–Sham level, where it's the highest filled one, at charge −1, from the conduction edge, in eV": {"sites": 15, "mean": {"r²SCAN": -0.19, "HSE06": -0.67, "DD-PBE0": -1.34, "HISS": -1.15, "HSE06, relaxed": -0.85}, "standard_deviation": {"r²SCAN": 0.38, "HSE06": 0.49, "DD-PBE0": 0.51, "HISS": 0.61, "HSE06, relaxed": 0.39}, "least": {"r²SCAN": -0.85, "HSE06": -1.47, "DD-PBE0": -2.17, "HISS": -2.09, "HSE06, relaxed": -1.51}, "most": {"r²SCAN": 0.41, "HSE06": 0.16, "DD-PBE0": -0.43, "HISS": -0.02, "HSE06, relaxed": -0.28}, "note": "It leaves out any site whose level is buried in the valence band in one of these methods, and so may be too shallow. At 9 of those 15 sites it rests on a form that is shallow in r²SCAN, with a filled level over the conduction edge or within 0.3 eV of it, and half or more of such forms ionised in a larger cell of an In–Ga–Zn oxide."}, "the level (+1/−1) from the conduction edge with H⁻ alone at −1, in eV": {"sites": 17, "mean": {"r²SCAN": 1.54, "HSE06": 1.42, "DD-PBE0": 1.09, "HISS": 1.04, "HSE06, relaxed": 1.36}, "standard_deviation": {"r²SCAN": 0.23, "HSE06": 0.24, "DD-PBE0": 0.25, "HISS": 0.27, "HSE06, relaxed": 0.24}, "least": {"r²SCAN": 1.05, "HSE06": 0.88, "DD-PBE0": 0.56, "HISS": 0.43, "HSE06, relaxed": 0.85}, "most": {"r²SCAN": 1.9, "HSE06": 1.74, "DD-PBE0": 1.42, "HISS": 1.32, "HSE06, relaxed": 1.67}}, "the formation energy at charge −1 with H⁻ alone, in eV": {"sites": 18, "mean": {"r²SCAN": 1.69, "HSE06": 1.54, "DD-PBE0": 1.21, "HISS": 1.1, "HSE06, relaxed": 1.48}, "standard_deviation": {"r²SCAN": 0.39, "HSE06": 0.38, "DD-PBE0": 0.38, "HISS": 0.41, "HSE06, relaxed": 0.38}, "least": {"r²SCAN": 0.97, "HSE06": 0.78, "DD-PBE0": 0.45, "HISS": 0.3, "HSE06, relaxed": 0.73}, "most": {"r²SCAN": 2.37, "HSE06": 2.12, "DD-PBE0": 1.79, "HISS": 1.75, "HSE06, relaxed": 2.06}, "HSE06's_mean_by_the_metals": {"In2": "1.45 at 11 sites", "InSn": "1.63 at 3 sites"}}, "the energy at charge −1 of the hydroxyl beside trapped electrons, over H⁻'s, in eV": {"sites": 15, "mean": {"r²SCAN": -0.76, "HSE06": -0.76, "DD-PBE0": -0.74, "HISS": -0.53, "HSE06, relaxed": -0.77}, "standard_deviation": {"r²SCAN": 0.36, "HSE06": 0.39, "DD-PBE0": 0.39, "HISS": 0.48, "HSE06, relaxed": 0.39}, "least": {"r²SCAN": -1.41, "HSE06": -1.52, "DD-PBE0": -1.51, "HISS": -1.49, "HSE06, relaxed": -1.54}, "most": {"r²SCAN": -0.19, "HSE06": -0.11, "DD-PBE0": -0.11, "HISS": 0.18, "HSE06, relaxed": -0.1}, "note": "At 9 of those 15 sites it rests on a form that is shallow in r²SCAN, with a filled level over the conduction edge or within 0.3 eV of it, and half or more of such forms ionised in a larger cell of an In–Ga–Zn oxide."}, "the barrier of the lowest hop found at charge +1 (the proton moves to another O), in eV": {"sites": 14, "mean": {"r²SCAN": 0.78, "HSE06": 0.83, "DD-PBE0": 0.84, "HISS": 0.94, "HSE06, relaxed": 0.83}, "standard_deviation": {"r²SCAN": 0.3, "HSE06": 0.3, "DD-PBE0": 0.3, "HISS": 0.32, "HSE06, relaxed": 0.3}, "least": {"r²SCAN": 0.26, "HSE06": 0.3, "DD-PBE0": 0.31, "HISS": 0.37, "HSE06, relaxed": 0.3}, "most": {"r²SCAN": 1.18, "HSE06": 1.27, "DD-PBE0": 1.28, "HISS": 1.46, "HSE06, relaxed": 1.24}, "HSE06's_mean_by_the_metals": {"In3": "0.78 at 6 sites", "InSn": "0.74 at 3 sites"}}, "log10 of the rate per second of the lowest hop found at charge +1 (the proton moves to another O), at 100 °C": {"sites": 14, "mean": {"r²SCAN": 3.6, "HSE06": 2.9, "DD-PBE0": 2.9, "HISS": 1.5, "HSE06, relaxed": 3.0}, "standard_deviation": {"r²SCAN": 4.4, "HSE06": 4.3, "DD-PBE0": 4.3, "HISS": 4.4, "HSE06, relaxed": 4.3}}, "log10 of the rate per second of the lowest hop found at charge +1 (the proton moves to another O), at 250 °C": {"sites": 14, "mean": {"r²SCAN": 6.3, "HSE06": 5.9, "DD-PBE0": 5.8, "HISS": 4.9, "HSE06, relaxed": 5.9}, "standard_deviation": {"r²SCAN": 3.1, "HSE06": 3.0, "DD-PBE0": 3.0, "HISS": 3.1, "HSE06, relaxed": 3.0}}, "log10 of the rate per second of the lowest hop found at charge +1 (the proton moves to another O), at 400 °C": {"sites": 14, "mean": {"r²SCAN": 7.8, "HSE06": 7.5, "DD-PBE0": 7.4, "HISS": 6.7, "HSE06, relaxed": 7.5}, "standard_deviation": {"r²SCAN": 2.4, "HSE06": 2.3, "DD-PBE0": 2.3, "HISS": 2.3, "HSE06, relaxed": 2.3}}, "the barrier of the lowest hop found at charge −1 (H moves among the metals), in eV": {"sites": 15, "mean": {"r²SCAN": 0.78, "HSE06": 0.84, "DD-PBE0": 0.84, "HISS": 0.96, "HSE06, relaxed": 0.84}, "standard_deviation": {"r²SCAN": 0.39, "HSE06": 0.4, "DD-PBE0": 0.4, "HISS": 0.44, "HSE06, relaxed": 0.4}, "least": {"r²SCAN": 0.25, "HSE06": 0.27, "DD-PBE0": 0.27, "HISS": 0.27, "HSE06, relaxed": 0.28}, "most": {"r²SCAN": 1.43, "HSE06": 1.53, "DD-PBE0": 1.54, "HISS": 1.74, "HSE06, relaxed": 1.54}, "note": "In r²SCAN the defect would probably ionise first at 10 of them."}, "log10 of the rate per second of the lowest hop found at charge −1 (H moves among the metals), at 100 °C": {"sites": 15, "mean": {"r²SCAN": 3.0, "HSE06": 2.2, "DD-PBE0": 2.1, "HISS": 0.5, "HSE06, relaxed": 2.1}, "standard_deviation": {"r²SCAN": 5.1, "HSE06": 5.2, "DD-PBE0": 5.3, "HISS": 5.8, "HSE06, relaxed": 5.3}}, "log10 of the rate per second of the lowest hop found at charge −1 (H moves among the metals), at 250 °C": {"sites": 15, "mean": {"r²SCAN": 5.9, "HSE06": 5.3, "DD-PBE0": 5.3, "HISS": 4.2, "HSE06, relaxed": 5.3}, "standard_deviation": {"r²SCAN": 3.6, "HSE06": 3.7, "DD-PBE0": 3.7, "HISS": 4.1, "HSE06, relaxed": 3.7}}, "log10 of the rate per second of the lowest hop found at charge −1 (H moves among the metals), at 400 °C": {"sites": 15, "mean": {"r²SCAN": 7.5, "HSE06": 7.1, "DD-PBE0": 7.0, "HISS": 6.2, "HSE06, relaxed": 7.1}, "standard_deviation": {"r²SCAN": 2.8, "HSE06": 2.9, "DD-PBE0": 2.9, "HISS": 3.2, "HSE06, relaxed": 2.9}}}